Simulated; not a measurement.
{"step": "Co(iPr-amd)* → Co* + iPr-amd*", "abbreviations": {"iPr-amd": "N,N'-diisopropylacetamidinate, C8H17N2"}, "face": "CoSi₂(111)", "about": "Part of a network of reactions for the thermal atomic layer deposition of CoSi2 on itself. The slab was cut from the crystal at rev-vdW-DF2's lattice (a = 5.349 Å), and is 10.7 Å thick, with its lowest 50% of atoms held and Si outermost. In rev-vdW-DF2 it had the lowest surface energy of 18 endings of 9 low-index faces that aren't polar, each in its smallest cell, at chemical potentials midway between those of the film's equilibria with its two neighbouring solids. In rev-vdW-DF2's tests of this slab with Cl, CO and an adatom, a finer k-mesh than the energies' moved an energy of adsorption by up to 0.02 eV (1.6%), a wider cell (where the site was the same) by 0.01 eV (1.2%), and more held layers by 0.09 eV (7.5%), where the percentages are of those energies' mean size.", "method": "Plane-wave PAW DFT in our DFT code. rev-vdW-DF2 made the structures and vibrations, from starts that learned potentials proposed, and r²SCAN+rVV10, optB88-vdW and RPBE are single points on those structures. optB88-vdW is close kin to rev-vdW-DF2, so their agreement shows little, and RPBE has no dispersion, so it binds large fragments too weakly. A star marks what is adsorbed. Each fragment is alone in its cell on a clean face, where a film that grows is crowded and rough. Energies are electronic, with no zero-point energy unless they say so. The slab is Co48Si96, with its lowest 72 atoms held, in a cell of 1.49 nm² by 30 Å, with a dipole correction. Its k-mesh is 2×2 shifted for structures and 3×3 shifted for energies, which are extrapolated from a Gaussian smearing of 0.2 eV. Each energy had a search for lower electronic states. rev-vdW-DF2's also tested for a magnet, and the other methods have spin only where it found one. Wavenumbers are with the slab held still, so by the reduced mass the stretch of a bond to one of its atoms is too low, by up to about half where that atom is much the lighter. Reactants and products are each at their lowest found, and apart, from runs that aren't among those timed here. Atoms count as bonded within 1.22 times the sum of their covalent radii plus 0.1 Å, and hollows of different stacking aren't told apart.", "search": "The learned potential PET-MAD began 32 scans, and refined the lowest, which it also tried at 24 other places. Another learned potential climbed from 32 copies of the lowest tops. DFT tried 3 of the lowest paths, and a lower one may exist. Moves between sites and conformers are taken to be faster than the step. One calculator jumped between all these structures, which is the likely cause of any warning on its trajectory's energy.", "known_errors": ["Against 15 barriers of small molecules on Ru, Rh, Ir and NiAl, derived from measurements (three are those of functionals that match molecular beams, one of them RPBE), the mean absolute error was 0.41 eV (46% of the mean size) in rev-vdW-DF2, 0.50 (55%) in r²SCAN+rVV10, 0.35 (39%) in optB88-vdW and 0.16 (18%) in RPBE. On average rev-vdW-DF2 put the 7 from the gas 0.56 eV (77%) too low, the 5 splittings on the surface 0.29 eV (31%) too low and the 3 recombinations 0.28 eV (22%) too high. In rev-vdW-DF2, 29 differences between them of over 0.2 eV (0.87 on average) were 58% off, and 86% had the right sign. So rev-vdW-DF2 missed our pass mark (0.2 eV and 25%, with differences under 50% off and 85% right in sign). RPBE met it. Trends between faces are barely tested. No measured case had a halogen, a precursor or a large ligand, or was on Mo or a silicide.", "In all 26 whole reactions that were checked against tabulated enthalpies (of metal halides, carbonyls and RuO₄), all four methods put the way from the gaseous precursor to the film too far uphill, by a mean 1.6 to 1.9 eV a molecule (47% to 57% of the mean size). Their spread doesn't show this error, and how it's shared among the steps is unknown.", "A random 162 steps were searched again on PET-MAD alone, about three times as hard and from another seed. In rev-vdW-DF2 its top was over 0.1 eV lower (about 14% of a typical barrier) in 24, and that much higher in 11. Only 10 of the lower ones were converged saddles that lead to the products, and those were at most 0.5 eV lower.", "As a test of the program alone, VASP made r²SCAN+rVV10 single points on the same structures for 1099 steps of smaller fragments without spin. Its barriers differed from our DFT code's by a mean 0.004 eV (0.6% of their mean size), and by at most 0.03."], "outcome": "The top is a saddle that was converged on DFT's forces, with a negative curvature along its mode. DFT relaxations from its two sides gave the structures before and after it. Those could stop at 0.05 eV/Å, so either may be a shelf and no true minimum.", "top_above_the_reactants_eV": {"rev-vdW-DF2": 1.08, "r²SCAN+rVV10": 0.71, "optB88-vdW": 1.16, "RPBE": 1.44, "range": "0.73 eV, 67% of their mean size (0.45 eV without RPBE)"}, "reaction_energy_eV": {"rev-vdW-DF2": 0.33, "r²SCAN+rVV10": -0.12, "optB88-vdW": 0.44, "RPBE": 0.81, "range": "0.93 eV, 219% of their mean size (0.56 eV without RPBE)", "signs": "differ"}, "rates": {"about": "By transition-state theory, at kT/h over the highest in free energy of the top and the two sides, with no tunnelling, diffusion or count of equivalent paths. Where two fragments meet, a constant is per site, and is to be multiplied by both coverages. The adsorbate's atoms vibrate harmonically on a rigid slab, with imaginary modes and those under 50 cm⁻¹ raised to that, which understates the entropy of what is loosely bound.", "°C": [200, 300, 400], "forward": {"rev-vdW-DF2_zero_point_change_to_the_top_eV": -0.02, "rev-vdW-DF2_prefactor_over_the_top_at_300_°C_per_s": "1.3e+12", "log10_rate_constant_per_s": {"rev-vdW-DF2": [0.8, 2.8, 4.2], "r²SCAN+rVV10": [4.8, 6.1, 7.0], "optB88-vdW": [0.0, 2.1, 3.6], "RPBE": [-2.9, -0.3, 1.6], "range": [7.7, 6.4, 5.4], "range_without_RPBE": [4.8, 4.0, 3.4]}}, "backward": {"rev-vdW-DF2_zero_point_change_to_the_top_eV": -0.01, "rev-vdW-DF2_prefactor_over_the_top_at_300_°C_per_s": "1.0e+13", "log10_rate_constant_per_s": {"rev-vdW-DF2": [5.1, 6.5, 7.5], "r²SCAN+rVV10": [4.1, 5.7, 6.8], "optB88-vdW": [5.4, 6.7, 7.7], "RPBE": [6.4, 7.5, 8.4], "range": [2.3, 1.8, 1.6], "range_without_RPBE": [1.3, 1.0, 0.9]}}}, "in_rev-vdW-DF2": {"apart": {"Co(iPr-amd)*": "Co to 3 Co and 4 Si; N to 1 Si", "Co*": "Co to 3 Co and 4 Si", "iPr-amd*": "N to 1 Si; N to 1 Co and 1 Si"}, "along_the_path": {"before": {"eV_against_the_top_on_the_structures_mesh": -1.07, "parting_Co1–N18_Å": 1.9, "bonded": "Co to 3 Co and 4 Si; N to 1 Si"}, "top": {"eV_against_the_top_on_the_structures_mesh": 0.0, "parting_Co1–N18_Å": 2.51, "bonded": "Co to 3 Co and 4 Si; N to 1 Si; N to 1 Co"}, "after": {"eV_against_the_top_on_the_structures_mesh": -0.4, "parting_Co1–N18_Å": 3.47, "bonded": "Co to 3 Co and 4 Si; N to 1 Si; N to 1 Co and 1 Si"}}, "at_the_top": {"bonds_to_the_slab_Å": {"Co1–Si(s)": [2.18, 2.27, 2.29, 2.46], "Co1–Co(s)": [2.42, 2.48, 2.56], "N7–Si(s)": [1.83], "N18–Co(s)": [2.1]}, "own_bonds_Å": {"C2–C6": 1.5, "C6–N7": 1.34, "N7–C8": 1.48, "C8–C10": 1.53, "C8–C14": 1.53, "C6–N18": 1.35, "N18–C19": 1.5, "C19–C21": 1.53, "C19–C25": 1.54}, "bader_charge_e": -0.87, "bader_charges_e": {"Co1": -0.21, "C2": 0.03, "C6": 0.99, "N7": -1.41, "C8": 0.33, "C10": 0.02, "C14": 0.02, "N18": -1.08, "C19": 0.3, "C21": 0.01, "C25": 0.01}, "work_function_eV": {"clean": 5.15, "with_it": 3.95}, "d_band_centre_of_the_bonded_atoms_when_clean_eV": -1.25, "moment_of_the_cell_μB": 0.91, "largest_move_of_a_slab_atom_Å": 0.44, "wavenumbers_cm-1": "19 58 72 78 110 118 145 147 161 167 169 183 201 207 212 222 227 258 270 314 333 384 407 423 437 459 569 573 695 757 814 862 898 901 905 927 931 990 1005 1040 1100 1110 1115 1118 1144 1170 1288 1293 1313 1340 1345 1349 1357 1370 1372 1402 1421 1424 1429 1432 1434 1439 1443 1449 1457 1464 1474 2881 2924 2935 2938 2943 2946 2967 2996 2997 3006 3009 3012 3014 3023 3025 3082 3122", "structure_Å": "Co1 0.00 0.00 0.62; C2 2.34 1.31 4.04; H3 2.63 0.40 4.56; H4 3.17 2.03 4.12; H5 1.47 1.74 4.55; C6 2.06 1.04 2.59; N7 2.71 0.04 1.98; C8 3.44 -1.07 2.64; H9 3.73 -1.71 1.78; C10 2.54 -1.96 3.50; H11 2.27 -1.51 4.47; H12 3.07 -2.90 3.72; H13 1.62 -2.21 2.96; C14 4.75 -0.66 3.30; H15 5.33 -0.01 2.63; H16 5.35 -1.56 3.50; H17 4.61 -0.13 4.26; N18 1.24 1.81 1.85; C19 0.48 2.94 2.49; H20 0.03 3.45 1.63; C21 -0.69 2.48 3.35; H22 -0.39 2.05 4.32; H23 -1.35 3.34 3.55; H24 -1.29 1.72 2.82; C25 1.34 4.02 3.18; H26 2.30 4.16 2.67; H27 1.53 3.81 4.24; H28 0.80 4.98 3.12; Si(s) 0.12 -0.01 -1.55; Co(s) 1.20 -1.88 -0.63; Co(s) 1.26 1.87 -0.25; Co(s) -2.10 -0.04 -0.68; Si(s) -1.03 -1.97 0.17; Si(s) -1.17 1.88 0.03; Si(s) 2.42 -0.12 0.18"}}, "notes": ["Whatever has over nine atoms other than H is in a wider cell than the rest. Each energy is taken against its own cell's clean slab."], "doubts": ["Some of these results are doubtful; see the notes after them."], "notes_on_the_results": {"doubts": ["On a rigid slab the saddle has no imaginary mode, so its lowest one is left out of the rates."]}, "run_times": ["a search for a fragment's poses with the learned potential PET-MAD (172 atoms): 1,620 s on 16 vCPUs (AMD EPYC).", "a search for a step's saddles with the learned potential PET-MAD (172 atoms): 3,232 s on 16 vCPUs (AMD EPYC).", "rev-vdW-DF2 search for a saddle and its ends in our DFT code, with the learned potential PET-MAD choosing the steps, 2 runs (172 atoms): 1,748 to 4,907 s each on 16 vCPUs (AMD EPYC, Intel Xeon).", "rev-vdW-DF2 relaxation of a slab in our DFT code (144 atoms): 66 s on 16 vCPUs (AMD EPYC).", "rev-vdW-DF2 single point on a slab in our DFT code, with a search for lower electronic states, 2 runs (144 atoms): 41 to 635 s each on 16 vCPUs (AMD EPYC).", "r²SCAN+rVV10 single point on a slab in our DFT code, with a search for lower electronic states (144 atoms): 256 s on 16 vCPUs (AMD EPYC).", "optB88-vdW single point on a slab in our DFT code, with a search for lower electronic states (144 atoms): 76 s on 16 vCPUs (AMD EPYC).", "RPBE single point on a slab in our DFT code, with a search for lower electronic states (144 atoms): 65 s on 16 vCPUs (AMD EPYC).", "searches for saddles and their ends with a learned potential, and not DFT (172 atoms): 33 s on one shared H100.", "rev-vdW-DF2 single point on a slab in our DFT code, with a search for lower electronic states (172 atoms): 644 s on 32 vCPUs (AMD EPYC).", "r²SCAN+rVV10 single point on a slab in our DFT code, with a search for lower electronic states (172 atoms): 1,633 s on 32 vCPUs (Intel Xeon).", "optB88-vdW single point on a slab in our DFT code, with a search for lower electronic states (172 atoms): 948 s on 32 vCPUs (Intel Xeon).", "RPBE single point on a slab in our DFT code, with a search for lower electronic states (172 atoms): 549 s on 32 vCPUs (AMD EPYC).", "rev-vdW-DF2 force constants of an adsorbate by finite differences in our DFT code, 5 runs (172 atoms): 1,505 to 2,466 s each on 16 vCPUs (AMD EPYC, Intel Xeon)."]}